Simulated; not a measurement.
{"formula": "Pd5InAs", "space_group": "P4/mmm", "property": "electron–phonon coupling and superconductivity", "method": {"name": "Harmonic phonons and their coupling to the electrons by linear response in r²SCAN, without spin–orbit coupling, and then the isotropic Eliashberg equations, with an assumed μ* of 0.13, the conventional value (arXiv:cond-mat/9604124), which we take at the phonons' root mean square energy", "program": "dft", "known_error": "In our tests on 39 superconductors it gave 0.3 to 5.5 times the measured transition temperature, and typically 1.3 times, on 20 its λ was typically 1.5 times the value inferred from experiment, and a few metals that hardly superconduct, or don't, got transitions of up to 12 K."}, "notes": ["The mesh of phonons stands for a supercell 12 Å wide. The electrons' smearing of 0.4 eV, with which the phonons were calculated, can hide a weak charge-density wave. For the sums over the Fermi surface, the phonons and their coupling were interpolated onto a much denser mesh.", "A transition temperature of zero means that none was found down to 0.1 K."], "caution": "Some of these results are doubtful; see the notes after them.", "structure": {"cell": {"a": 4.01, "c": 7.035}, "sites": [["Pd", "1a", 0, 0, 0], ["Pd", "4i", 0, 0.5, 0.2881], ["In", "1c", 0.5, 0.5, 0], ["As", "1b", 0, 0, 0.5]], "relaxed_in": "r²SCAN", "starting_structure": "a calculated one from the Materials Project"}, "values": {"electron_phonon_coupling_lambda": 0.11, "lambda_by_the_element_that_moves": {"Pd": 0.09, "In": 0.02, "As": 0.01}, "three_lowest_branches_share_of_lambda_percent": 31, "most_strongly_coupled_share_of_the_zone_that_gives_half_of_lambda_percent": 40, "superconducting_temperature_K": 0.0, "superconducting_temperature_at_other_mu_star_K": {"0.10": 0, "0.16": 0}, "superconducting_temperature_anisotropic_K": 0.0, "sommerfeld_coefficient_with_phonon_enhancement_mJ_per_K2_per_mol_of_formula_units": 2.7, "states_of_both_spins_at_fermi_level_per_eV_per_atom": 0.15, "plasma_energy_eV": 3.3, "root_mean_square_fermi_speed_1e6_m_per_s": 0.67, "coupling_weighted_logarithmic_mean_phonon_energy_meV": 13, "coupling_weighted_root_mean_square_phonon_energy_meV": 16, "lambda_times_mean_square_phonon_energy_meV2": 28, "phonon_energy_below_which_half_of_lambda_lies_meV": 14, "highest_phonon_energy_meV": 32}, "ground_state": {"method": "r²SCAN", "program": "dft", "energy_above_hull_meV_per_atom": 0, "magnetic_order": "none"}, "notes_on_the_results": {"notes": ["With an eighth of the points on the mesh for the Fermi surface, λ comes out within 1%. The full mesh's density of states is within 3% of the converged one. The phonons' own mesh wasn't refined. At q = (0.5, 0, 0), q = (0.5, 0, 0.5), q = (0.5, 0.5, 0) and q = (0.5, 0.5, 0.5) in the reciprocal axes of the cell that is given, where a distortion would double the primitive cell, the phonons are merely interpolated, so an instability there could be missed."]}, "run_times": {"this_property": ["r²SCAN single point, 2 runs (7 atoms): 7 s (72 k-points) and 8 s (720 k-points) on 4 vCPUs.", "r²SCAN relaxation (7 atoms, 384 k-points, 2 steps): 13 s on 4 vCPUs (Intel Xeon 6975P-C).", "r²SCAN DFPT electron–phonon coupling with its ground state, Boltzmann resistivity and Eliashberg equations (7 atoms, 486 k-points, 18-point q-mesh, 9,216-point fine k- and q-mesh): 4.3 min on 60 vCPUs (AMD EPYC).", "Together these used 4.4 vCPU-hours."]}}